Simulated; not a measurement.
{"formula": "SrCa3Pt", "space_group": "Cmmm", "property": "orbital make-up of the electronic states", "method": {"name": "r²SCAN, with Löwdin's projections of the states", "program": "our DFT code", "known_error": "In our tests on 61 crystals, our DFT code and VASP agreed within 0.05 eV on a centre and 1 point on a share nine times in ten, but another choice of orbitals often changes a share by 10 to 60% of itself, and typically moves a centre by 0.1 eV, or by 0.3 for an early metal's d and 0.7 for a metal's p."}, "notes": ["Our DFT code projects the states on free atoms' orbitals, made orthogonal by Löwdin's method, and our own script averages over energy, so counts and shares are approximate.", "A shell's centre is the mean energy of the middle 80% of its filled states, over all its element's atoms, and its marks are the means around their 10% and 90% points. Its count includes its share of the bonds, so a formally empty shell has one too.", "Energies are from the Fermi level, and states are counted down to −12 eV. A shell may have gaps between its marks, so its centre is a mean and needn't be a level. Weight in a distant band can pull a mark far out, and the centre too.", "Densities of states are of both spins, and are converged to about 5%, except beside narrow peaks and in dips. Those at the Fermi level are averaged over about 0.1 eV, so beside a steep edge they take in its tail.", "The rest of the states lies in shells that aren't named, such as most elements' outer s, or in no orbital, as between the atoms. Most metals' empty p shells aren't projected on, so their neighbours' counts and shares take in part of that weight.", "The empty d shells of Sr and Ca are projected on for the shares, and not for the counts.", "The d shells of Sr and Ca are wide enough to take in part of the neighbours' states, so their weight at the Fermi level can be too high.", "These states are calculated without spin–orbit coupling, which would split Pt 5d."], "values": {"filled_shells": {"Pt 5d": {"electrons_per_atom": 9.6, "centre_eV": -3.07, "lower_mark_eV": -3.3, "upper_mark_eV": -2.7}}, "states_at_the_fermi_level_per_eV_per_atom": 0.68, "mean_states_per_eV_per_atom_in_ranges_from_the_fermi_level": {"−1.5 to 0 eV": 0.53, "−0.3 to 0 eV": 0.5, "0 to 0.3 eV": 0.88, "0 to 1.5 eV": 1.16}, "shares_at_the_fermi_level_percent": {"Ca 3d": 38, "Sr 4d": 24, "Pt 5d": 3, "the rest": 35}, "states_at_the_fermi_level_per_eV_per_atom_of_its_element": {"Sr 4d": 0.81, "Ca 3d": 0.43, "Pt 5d": 0.096}}, "structure": {"cell": {"a": 10.744, "b": 15.601, "c": 4.216}, "sites": [["Sr", "4i", 0, 0.2954, 0], ["Ca", "2a", 0, 0, 0], ["Ca", "2c", 0.5, 0, 0.5], ["Ca", "8q", 0.2132, 0.1208, 0.5], ["Pt", "4g", 0.2891, 0, 0]], "relaxed_in": "r²SCAN", "starting_structure": "a calculated one from the Open Quantum Materials Database"}, "ground_state": {"method": "r²SCAN", "program": "our DFT code", "energy_above_hull_meV_per_atom": 33, "magnetic_order": "none"}, "notes_on_the_results": {"notes": ["Within 1.5 eV of the Fermi level the density of states, per eV and atom and averaged over about 0.1 eV, is highest (1.55) at +0.90 eV. Within 1.5 eV of the Fermi level it is lowest (0.39) at the lower end of that range."]}, "run_times": {"this_property": ["Our DFT code, r²SCAN single point with density of states, 2 runs (10 atoms, 144 k-points, 1,024-point k-mesh for the density of states): 33 to 34 s each on 16 vCPUs (AMD EPYC).", "Of these, the runs added for the analysis of the shells (methods run: r²SCAN) used 8.8 vCPU-minutes.", "Of these, the runs added for the analysis of the Fermi level (methods run: r²SCAN) used 9.1 vCPU-minutes.", "A calculation may also rest on runs that weren't added for it."]}}